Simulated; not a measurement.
{"formula": "CdPd(CN)6", "space_group": "Fm-3m", "property": "orbital make-up of the electronic states", "method": {"name": "r²SCAN, with Löwdin's projections of the states", "program": "our DFT code", "known_error": "In our tests on 61 crystals, our DFT code and VASP agreed within 0.05 eV on a centre and 1 point on a share nine times in ten, but another choice of orbitals often changes a share by 10 to 60% of itself, and typically moves a centre by 0.1 eV, or by 0.3 for an early metal's d and 0.7 for a metal's p."}, "notes": ["Our DFT code projects the states on free atoms' orbitals, made orthogonal by Löwdin's method, and our own script averages over energy, so counts and shares are approximate.", "A shell's centre is the mean energy of the middle 80% of its filled states, over all its element's atoms, and its marks are the means around their 10% and 90% points. Its count includes its share of the bonds, so a formally empty shell has one too.", "What a shell has below the lowest energy that is counted, as in the 2s bands of N, O and F, is left out, so its count can be short.", "In our tests against measurement (in arXiv:1505.05245 and arXiv:2007.11150), r²SCAN put the d states of Zn and Cd 1.6 to 3.2 eV too high.", "Energies are from the valence-band top, and states are counted down to −12 eV, or −17 for Cd 4d. A shell may have gaps between its marks, so its centre is a mean and needn't be a level. Weight in a distant band can pull a mark far out, and the centre too.", "The shares of the highest filled and the lowest empty state are means over any states that are degenerate with them. Those within 0.3 eV can differ, since a flatter band nearby can outweigh that state.", "The remaining notes are on the crystal's structure and ground state.", "The gap in r²SCAN is typically 20 to 30% too narrow, by our tests."], "caution": "Some of these results are doubtful; see the notes after them.", "values": {"filled_shells": {"Cd 4d": {"electrons_per_atom": 10.0, "centre_eV": -4.64, "lower_mark_eV": -5.6, "upper_mark_eV": -2.1}, "Pd 4d": {"electrons_per_atom": 8.4, "centre_eV": -4.12, "lower_mark_eV": -6.7, "upper_mark_eV": -0.8}, "C 2p": {"electrons_per_atom": 2.5, "centre_eV": -1.89, "lower_mark_eV": -5.7, "upper_mark_eV": -0.6}, "N 2p": {"electrons_per_atom": 3.6, "centre_eV": -1.41, "lower_mark_eV": -4.4, "upper_mark_eV": -0.5}}, "shares_within_0.3_eV_of_the_valence_band_top_percent": {"N 2p": 45, "C 2p": 18, "Cd 4d": 13, "the rest": 24}, "shares_within_0.3_eV_of_the_conduction_band_bottom_percent": {"Pd 4d": 28, "C 2p": 17, "N 2p": 4, "the rest": 51}, "shares_of_the_highest_filled_state_percent": {"N 2p": 45, "C 2p": 18, "Cd 4d": 13, "the rest": 24}, "shares_of_the_lowest_empty_state_percent": {"Pd 4d": 28, "C 2p": 15, "N 2p": 2, "the rest": 55}}, "structure": {"cell": {"a": 10.968}, "sites": [["Cd", "4a", 0, 0, 0], ["Pd", "4b", 0.5, 0.5, 0.5], ["C", "24e", 0.3173, 0, 0], ["N", "24e", 0.2123, 0, 0]], "relaxed_in": "r²SCAN", "starting_structure": "a calculated one from the Materials Project"}, "ground_state": {"method": "r²SCAN", "program": "our DFT code", "energy_above_hull_meV_per_atom": 529, "magnetic_order": "none"}, "notes_on_the_results": {"notes": ["The rest of the states lies in shells that aren't named, such as most elements' outer s, or in no orbital, as between the atoms. At the conduction-band bottom it is so large that the named shells are a poor description. Most metals' empty p shells aren't projected on, so their neighbours' counts and shares take in part of that weight."]}, "run_times": {"this_property": ["Our DFT code, r²SCAN single point with density of states (14 atoms, 4×4×4 k-mesh, 9×9×9 k-mesh for the density of states): 9 s on 16 vCPUs (Intel Xeon)."]}}